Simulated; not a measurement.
{"series": "Ions by the loss of H from GeH₃₋ₙ(OH)ₙ, in the gas", "what_changes": "the number of H ligands that OH replaces, n", "about": "These values are gathered from the members' own records, and the series may have further members that aren't given here. A pair of members is compared in the methods that have both. The methods disagree on it if two put it in opposite orders, each by more than any stated margin, and it's otherwise too close to tell if one is within that margin. Signs are counted likewise. A percentage is null where the mean size is within the margin. Agreement between methods doesn't show that they're right.", "quantities": [{"quantity": "the threshold at 0 K of dissociative attachment, with the electron on what is lost, in eV", "methods_and_checks": ["A threshold is the least energy that an electron has to bring for the parts at rest, with no barrier or resonance calculated, and a negative one means that the step gives out energy. Single points in PySCF, in a triple-zeta basis with diffuse functions (quadruple zeta for CCSD(T)), on ωB97X-D3(BJ) structures, with a shared spin–orbit shift and, unless the value is vertical, zero-point energy. A member may never have been made. Each ion has the lowest form that any start reached. Other isomers weren't searched for, and may lie lower. Thresholds of attachment aren't checked against measurements."], "members": [{"member": "e⁻ + GeH3 → GeH2 + H⁻", "ωB97M-V": 1.6, "PBE0-D3(BJ)": 1.87, "r²SCAN-D4": 1.93, "B2GP-PLYP-D3(BJ)": 1.9, "CCSD(T)": 1.72}, {"member": "e⁻ + GeH2(OH) → GeH(OH) + H⁻", "ωB97M-V": 0.97, "PBE0-D3(BJ)": 1.23, "r²SCAN-D4": 1.25, "B2GP-PLYP-D3(BJ)": 1.24, "CCSD(T)": 1.06}, {"member": "e⁻ + GeH(OH)2 → Ge(OH)2 + H⁻", "ωB97M-V": 0.24, "PBE0-D3(BJ)": 0.52, "r²SCAN-D4": 0.52, "B2GP-PLYP-D3(BJ)": 0.51, "CCSD(T)": 0.34}], "agreement": {"margin": 0.05, "all methods": {"on_each_member's_sign": {"agree": 3, "disagree": 0}, "on_each_pair's_order": {"agree": 3, "disagree": 0}}, "PBE0-D3(BJ) against ωB97M-V": {"on_each_member's_sign": {"agree": 3, "disagree": 0}, "on_each_pair's_order": {"agree": 3, "disagree": 0}, "mean_difference": 0.27, "mean_absolute_difference_as_percent_of_the_mean_size": 28.8, "mean_absolute_difference_in_changes_between_members_as_percent_of_their_mean_size": 1.5}, "r²SCAN-D4 against ωB97M-V": {"on_each_member's_sign": {"agree": 3, "disagree": 0}, "on_each_pair's_order": {"agree": 3, "disagree": 0}, "mean_difference": 0.297, "mean_absolute_difference_as_percent_of_the_mean_size": 31.7, "mean_absolute_difference_in_changes_between_members_as_percent_of_their_mean_size": 3.7}, "B2GP-PLYP-D3(BJ) against ωB97M-V": {"on_each_member's_sign": {"agree": 3, "disagree": 0}, "on_each_pair's_order": {"agree": 3, "disagree": 0}, "mean_difference": 0.28, "mean_absolute_difference_as_percent_of_the_mean_size": 29.9, "mean_absolute_difference_in_changes_between_members_as_percent_of_their_mean_size": 2.2}, "CCSD(T) against ωB97M-V": {"on_each_member's_sign": {"agree": 3, "disagree": 0}, "on_each_pair's_order": {"agree": 3, "disagree": 0}, "mean_difference": 0.103, "mean_absolute_difference_as_percent_of_the_mean_size": 11.0, "mean_absolute_difference_in_changes_between_members_as_percent_of_their_mean_size": 2.2}}}, {"quantity": "the threshold at 0 K of dissociative ionisation, in eV", "methods_and_checks": ["A threshold is the least energy that an electron has to bring for the parts at rest, with no barrier or resonance calculated, and a negative one means that the step gives out energy. Single points in PySCF, in a triple-zeta basis with diffuse functions (quadruple zeta for CCSD(T)), on ωB97X-D3(BJ) structures, with a shared spin–orbit shift and, unless the value is vertical, zero-point energy. A member may never have been made. Each ion has the lowest form that any start reached. Other isomers weren't searched for, and may lie lower. The check that follows covers only the members that are marked as within it. On 16 measured thresholds of dissociative ionisation (of halomethanes, three hydrides and three carbonyls), ωB97M-V is off by a mean of 0.25 eV (2.1%), which passes the limit of 3% that was set beforehand, as do its trends."], "members": [{"member": "e⁻ + GeH3 → GeH2⁺ (as loosely held pieces) + H + 2 e⁻", "note": "GeH2⁺ has 2 stretched or broken Ge–H bonds (2.19 Å) and 1 new H–H contact at a bonding distance (0.77 Å). Without the long bonds, its pieces are Ge (Hirshfeld charge +0.82) and H2 (Hirshfeld charge +0.18). So this value isn't comparable with an intact ion's.", "ωB97M-V": 11.1, "PBE0-D3(BJ)": 11.25, "r²SCAN-D4": 11.51, "B2GP-PLYP-D3(BJ)": 11.15, "CCSD(T)": 11.33}, {"member": "e⁻ + GeH2(OH) → GeH(OH)⁺ + H + 2 e⁻", "ωB97M-V": 10.74, "PBE0-D3(BJ)": 10.75, "r²SCAN-D4": 10.83, "B2GP-PLYP-D3(BJ)": 10.72, "CCSD(T)": 10.88}, {"member": "e⁻ + GeH(OH)2 → Ge(OH)2⁺ + H + 2 e⁻", "ωB97M-V": 10.72, "PBE0-D3(BJ)": 10.68, "r²SCAN-D4": 10.72, "B2GP-PLYP-D3(BJ)": 10.7, "CCSD(T)": 10.84}], "agreement": {"margin": 0.05, "all methods": {"on_each_member's_sign": {"agree": 3, "disagree": 0}, "on_each_pair's_order": {"agree": 2, "disagree": 0, "too_close_to_tell": 1}}, "PBE0-D3(BJ) against ωB97M-V": {"on_each_member's_sign": {"agree": 3, "disagree": 0}, "on_each_pair's_order": {"agree": 2, "disagree": 0, "too_close_to_tell": 1}, "mean_difference": 0.04, "mean_absolute_difference_as_percent_of_the_mean_size": 0.6, "mean_absolute_difference_in_changes_between_members_as_percent_of_their_mean_size": 50.0}, "r²SCAN-D4 against ωB97M-V": {"on_each_member's_sign": {"agree": 3, "disagree": 0}, "on_each_pair's_order": {"agree": 2, "disagree": 0, "too_close_to_tell": 1}, "mean_difference": 0.167, "mean_absolute_difference_as_percent_of_the_mean_size": 1.5, "mean_absolute_difference_in_changes_between_members_as_percent_of_their_mean_size": 107.9}, "B2GP-PLYP-D3(BJ) against ωB97M-V": {"on_each_member's_sign": {"agree": 3, "disagree": 0}, "on_each_pair's_order": {"agree": 2, "disagree": 0, "too_close_to_tell": 1}, "mean_difference": 0.00333, "mean_absolute_difference_as_percent_of_the_mean_size": 0.3, "mean_absolute_difference_in_changes_between_members_as_percent_of_their_mean_size": 18.4}, "CCSD(T) against ωB97M-V": {"on_each_member's_sign": {"agree": 3, "disagree": 0}, "on_each_pair's_order": {"agree": 2, "disagree": 0, "too_close_to_tell": 1}, "mean_difference": 0.163, "mean_absolute_difference_as_percent_of_the_mean_size": 1.5, "mean_absolute_difference_in_changes_between_members_as_percent_of_their_mean_size": 28.9}}}, {"quantity": "the threshold at 0 K of dissociative attachment, with the electron on what remains, in eV", "methods_and_checks": ["A threshold is the least energy that an electron has to bring for the parts at rest, with no barrier or resonance calculated, and a negative one means that the step gives out energy. Single points in PySCF, in a triple-zeta basis with diffuse functions (quadruple zeta for CCSD(T)), on ωB97X-D3(BJ) structures, with a shared spin–orbit shift and, unless the value is vertical, zero-point energy. A member may never have been made. Each ion has the lowest form that any start reached. Other isomers weren't searched for, and may lie lower. Thresholds of attachment aren't checked against measurements."], "members": [{"member": "e⁻ + GeH3 → GeH2⁻ + H", "ωB97M-V": 1.35, "PBE0-D3(BJ)": 1.29, "r²SCAN-D4": 1.31, "B2GP-PLYP-D3(BJ)": 1.38, "CCSD(T)": 1.38}, {"member": "e⁻ + GeH2(OH) → GeH(OH)⁻ + H", "ωB97M-V": 1.21, "PBE0-D3(BJ)": 1.18, "r²SCAN-D4": 1.21, "B2GP-PLYP-D3(BJ)": 1.23, "CCSD(T)": 1.24}, {"member": "e⁻ + GeH(OH)2 → Ge(OH)2⁻ + H", "ωB97M-V": 0.97, "PBE0-D3(BJ)": 0.96, "r²SCAN-D4": 1.02, "B2GP-PLYP-D3(BJ)": 0.98, "CCSD(T)": 1.01}], "agreement": {"margin": 0.05, "all methods": {"on_each_member's_sign": {"agree": 3, "disagree": 0}, "on_each_pair's_order": {"agree": 3, "disagree": 0}}, "PBE0-D3(BJ) against ωB97M-V": {"on_each_member's_sign": {"agree": 3, "disagree": 0}, "on_each_pair's_order": {"agree": 3, "disagree": 0}, "mean_difference": -0.0333, "mean_absolute_difference_as_percent_of_the_mean_size": 2.8, "mean_absolute_difference_in_changes_between_members_as_percent_of_their_mean_size": 13.2}, "r²SCAN-D4 against ωB97M-V": {"on_each_member's_sign": {"agree": 3, "disagree": 0}, "on_each_pair's_order": {"agree": 3, "disagree": 0}, "mean_difference": 0.00333, "mean_absolute_difference_as_percent_of_the_mean_size": 2.5, "mean_absolute_difference_in_changes_between_members_as_percent_of_their_mean_size": 23.7}, "B2GP-PLYP-D3(BJ) against ωB97M-V": {"on_each_member's_sign": {"agree": 3, "disagree": 0}, "on_each_pair's_order": {"agree": 3, "disagree": 0}, "mean_difference": 0.02, "mean_absolute_difference_as_percent_of_the_mean_size": 1.7, "mean_absolute_difference_in_changes_between_members_as_percent_of_their_mean_size": 5.3}, "CCSD(T) against ωB97M-V": {"on_each_member's_sign": {"agree": 3, "disagree": 0}, "on_each_pair's_order": {"agree": 3, "disagree": 0}, "mean_difference": 0.0333, "mean_absolute_difference_as_percent_of_the_mean_size": 2.8, "mean_absolute_difference_in_changes_between_members_as_percent_of_their_mean_size": 2.6}}}]}